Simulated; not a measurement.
{"formula": "W2C", "space_group": "P-31m", "property": "pair of antisites", "of": {"defect": "C and W on each other's sites", "ends_as": "another defect, in which an exchanged atom lies far from the site that it was given", "charge": 0}, "method": {"name": "r²SCAN supercell, relaxed in a fixed cell", "program": "dft", "known_error": "It wasn't checked against measurement; in seven tests a larger cell changed it by up to 0.34 eV, and may change it by more where the two atoms aren't neighbours or leave their sites."}, "notes": ["Two nearby atoms of unlike elements, from among C and W, were exchanged in a supercell of 72 atoms that repeats every 9.5 Å, and all atoms were relaxed in the fixed cell.", "An element's sites are numbered in the order in which the structure lists them.", "The values leave out spin–orbit coupling."], "caution": "Some of these results are doubtful; see the notes after them.", "values": {"energy_to_exchange_two_nearby_atoms_eV": 9.17}, "structure": {"cell": {"a": 5.226, "c": 4.744}, "sites": [["W", "6k", 0.3321, 0, 0.2476], ["C", "1a", 0, 0, 0], ["C", "2d", "1/3", "2/3", 0.5]], "relaxed_in": "r²SCAN", "starting_structure": "a calculated one from the Open Quantum Materials Database"}, "ground_state": {"method": "r²SCAN", "program": "dft", "energy_above_hull_meV_per_atom": 127, "magnetic_order": "none"}, "notes_on_the_results": {"notes": ["The cheapest pair that stays exchanged is C2–W (3.68 Å), whose exchange takes 9.17 eV.", "The exchanged W ends 1.5 Å and the exchanged C ends 1.2 Å from the site that it was given, so the energy is that of what the swap turns into, and not of a plain pair of antisites. The distances that shorten by 0.4 Å or more, to under 3.6 Å, are 2 W–W from 2.93 to 2.51 Å, 1 W–W from 3.02 to 2.55 Å, 1 C–W from 3.02 to 2.01 Å, 1 W–W from 4.21 to 2.74 Å, 2 W–W from 3.68 to 2.82 Å, 1 C–W from 2.92 to 2.09 Å and 17 more, which may include new bonds. Besides, 1 C and 2 W move by 1.2 to 1.6 Å.", "A learned potential (PET-OMat) gave DFT its first guesses, and found no other low minimum by pushing the atoms around this pair, leaving aside any in which it goes back. Also relaxed: C2–W (3.95 Å), 0.77 eV higher; C1–W (3.97 Å), 1.09 eV higher. That comparison is only on the relaxation's coarser k-points. C2–W (2.12 Å) and C1–W (2.10 Å) don't count, since on relaxing one of the two atoms goes back to its own site. A further pair was relaxed only with that potential, which puts C1–W (3.68 Å) higher, though it can misrank them. The relaxation kept any symmetry that the pair has, which may be all that stops its atoms from going back.", "The remaining notes are on the crystal's structure and ground state.", "Another structure of this formula, one from the Materials Project in space group Pbcn, lies 16 meV per atom below the crystal."]}, "run_times": {"this_property": ["The learned potential PET-OMat, relaxations of a supercell with an antisite pair, 2 runs (72 atoms): 24 s (2 defect positions) and 95 s (4 defect positions) on 16 vCPUs.", "r²SCAN relaxation in a fixed cell, 6 runs (72 atoms, 3×3×3 k-mesh): from 2.2 min (6 steps) to 5.3 min (17 steps) on 16 vCPUs (AMD EPYC), summing to 22 min.", "r²SCAN single point, 11 runs (72 atoms): from 1.8 min (3×3×3 k-mesh, spin-polarised) to 7.1 min (192 k-points) on 16 vCPUs (AMD EPYC), summing to 30 min.", "r²SCAN single point, 2 runs (9 atoms): 10 s (6×6×6 k-mesh) and 30 s (1,536 k-points) on 4 vCPUs (AMD EPYC).", "Together these used 14 vCPU-hours.", "Its runs, timed or not, include those on the perfect crystal."]}}